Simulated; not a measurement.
{"formula": "Cs3PbPu2O9", "space_group": "Cm", "property": "effective masses", "method": {"name": "r²SCAN without spin–orbit coupling or phonons, as the bare bands' conductivity masses, averaged over each edge's carriers at 300 K", "program": "The DFT code and BoltzTraP2 26.3.1"}, "notes": ["A carrier's mass is the harmonic mean over directions.", "The distance to the next band is the least at one k-point, among the states within 0.1 eV of the edge.", "A density-of-states mass is that of one band with both spins which would hold as many carriers.", "The moments are held in their order, which a real crystal may have lost at 300 K. Another order, even of nearly the same energy, can halve or double a heavy mass.", "Values are capped at 50 mₑ. A heavier mass is only rough, and the interpolation's noise can make it far too light.", "In reality an actinide's 5f bands are much changed by spin–orbit coupling and by correlation, which are left out, so the figures for any edge that is made of them are only a rough guide.", "Coordinates of k are in the reciprocal axes of the conventional cell.", "The remaining notes are on the crystal's structure and ground state.", "A partly filled 5f shell has several states in r²SCAN, and a calculation can end in one that is up to 0.1 eV per atom above the lowest, with another gap and another ranking of the magnetic orders. An order of the 5f electrons can distort a crystal far more here than it really does: in our tests it strained a cubic one by 3.5%.", "r²SCAN puts the filled 5f levels of plutonium too high and the empty ones too low, so the real gap may be much wider than r²SCAN's, as it was by 1.5 to 2 eV in our tests of three dioxides.", "With spin–orbit coupling a gap in r²SCAN is usually too narrow, so it needn't be nearer the real one than the gap without.", "r²SCAN can choose the wrong magnetic order, or give one to a crystal that really has none."], "caution": "Some of these results are doubtful; see the notes after them.", "values": {"electron_mass_mₑ": 7.5, "electron_masses_by_direction_mₑ": {"along b": 4.0, "at 3° from c": 7.5, "at 3° from the normal to the bc plane": "over 50"}, "electron_density_of_states_mass_mₑ": 5.5, "effective_density_of_conduction_states_at_300_K_per_cm3": 3.3e+20, "conduction_bottom_at": "near k = (0.02, 0.54, 0.5)", "distance_to_the_next_conduction_band_of_its_spin_eV": 0.07, "distance_to_the_conduction_bottom_of_the_other_spin_eV": 0.21, "hole_mass_mₑ": 8.0, "hole_masses_by_direction_mₑ": {"at 3° from c": 4.1, "along b": 8.7, "at 3° from the normal to the bc plane": "over 50"}, "hole_density_of_states_mass_mₑ": 5.5, "effective_density_of_valence_states_at_300_K_per_cm3": 3.2e+20, "valence_top_at": "near k = (0, 0.44, 0)", "distance_to_the_next_valence_band_of_its_spin_eV": 0.25, "distance_to_the_valence_top_of_the_other_spin_eV": 0.34}, "structure": {"cell": {"a": 11.282, "b": 6.35, "c": 7.838, "beta": 90.68}, "sites": [["Cs", "2a", 0, 0, 0], ["Cs", "2a", 0.327, 0, 0.3075], ["Cs", "2a", 0.6558, 0, 0.6461], ["Pb", "2a", 0.6852, 0, 0.135], ["Pu", "2a", 0.3192, 0, 0.8088], ["Pu", "2a", 0.9811, 0, 0.5002], ["O", "2a", 0.1771, 0, 0.678], ["O", "2a", 0.4582, 0, 0.93], ["O", "2a", 0.8366, 0, 0.3286], ["O", "4b", 0.0548, 0.2065, 0.3688], ["O", "4b", 0.2537, 0.2387, 0.9638], ["O", "4b", 0.4095, 0.2783, 0.6397]], "relaxed_in": "r²SCAN", "starting_structure": "a calculated one from the Alexandria database"}, "ground_state": {"method": "r²SCAN", "program": "dft", "energy_above_hull_meV_per_atom": 47, "magnetic_order": "ferrimagnetic", "kind_of_order_is_decided_in_this_method": false}, "notes_on_the_results": {"notes": ["Electrons, whose edge lies at a point near k = (0.02, 0.54, 0.5): 3.97 mₑ along b, 7.46 at 3° from c and 73 at 3° from the normal to the bc plane, with a harmonic mean of 7.51. Their density-of-states mass, that of one band with both spins which would hold as many carriers as all their valleys do, is 5.53 mₑ. At the edge's own wavevector, the next band of its spin lies 0.11 eV higher. Among the states within 0.1 eV of the edge, that vertical distance falls to about 0.07 eV. The other spin's edge lies about 0.21 eV higher.", "Holes, whose edge lies at a point near k = (0, 0.44, 0): 4.10 mₑ at 3° from c, 8.70 along b and 55 at 3° from the normal to the bc plane, with a harmonic mean of 7.96. Their density-of-states mass, that of one band with both spins which would hold as many carriers as all their valleys do, is 5.45 mₑ. At the edge's own wavevector, the next band of its spin lies 0.54 eV lower. Among the states within 0.1 eV of the edge, that vertical distance falls to about 0.25 eV. The other spin's edge lies about 0.34 eV lower.", "The gap of these bands, 0.89 eV, is well under HSE06's, 2.09, so their edges may be other states than the real ones, or have other shapes.", "The remaining notes are on the crystal's structure and ground state.", "The crystal's relaxation began in space group P-3m1 with 15 atoms in the primitive cell, and didn't keep that symmetry.", "The ground state's moments on plutonium are the spins alone, without the orbital moments that spin–orbit coupling brings. The real moments on plutonium, and their order, may be quite different, or they may vanish.", "The magnetic order is undecided, since the states that were compared may fill their orbitals differently."], "on_the_method": {"known_error": "We have no test on magnets or on bands as narrow as its electrons' and holes', whose masses depend strongly on the functional, and whose real carriers often hop as small polarons."}}, "run_times": {"this_property": ["r²SCAN single point with band energies, 5 runs (15 atoms, 144 k-points, spin-polarised): from 52 s (bands at 1 k-point) to 3.1 min (bands at 320 k-points) on 16 vCPUs (Intel Xeon), summing to 11 min.", "BoltzTraP2, band interpolation and Boltzmann transport (15 atoms, 10 bands, 311 irreducible k-points): 6 s on 4 vCPUs (Intel Xeon).", "Together these used 2.9 vCPU-hours."]}}